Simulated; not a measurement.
{"formula": "Ca3Ga2Ge2", "space_group": "C2/m", "property": "plasma frequency and Fermi velocity", "method": {"name": "r²SCAN", "program": "The DFT code and BoltzTraP2 26.3.1", "known_error": "In our tests on 28 metals, its plasma frequencies missed the measured ones by 13% in the median and were mostly too high, most of all in the magnets Fe and FeSn, at 1.7 and 2.6 times the measured."}, "notes": ["BoltzTraP2 interpolated the bands from 352 irreducible k-points. The sums over the Fermi surface are at 300 K, without spin–orbit coupling. The plasma frequency is Drude's, unscreened. All electrons are taken to have one mean free path λ, which isn't calculated. Correlations that make electrons heavier are left out."], "caution": "The crystal's structure or ground state is in some doubt; see the notes after the results.", "structure": {"cell": {"a": 10.997, "b": 4.342, "c": 7.799, "beta": 115.15}, "sites": [["Ca", "2a", 0, 0, 0], ["Ca", "4i", 0.1792, 0, 0.6315], ["Ga", "4i", 0.3089, 0, 0.0651], ["Ge", "4i", 0.4714, 0, 0.6515]], "relaxed_in": "r²SCAN", "starting_structure": "a calculated one from the Alexandria database"}, "values": {"plasma_frequency_eV": 3.13, "rms_fermi_velocity_1e5_m_per_s": 5.59, "resistivity_times_mean_free_path_1e-16_ohm_m2": 28.9, "lowest_plasma_frequency_eV": 2.11, "highest_plasma_frequency_eV": 4.11, "resistivity_times_mean_free_path_along_best_axis_1e-16_ohm_m2": 18.0, "resistivity_times_mean_free_path_along_worst_axis_1e-16_ohm_m2": 57.1}, "ground_state": {"method": "r²SCAN", "program": "dft", "energy_above_hull_meV_per_atom": 57, "magnetic_order": "none"}, "notes_on_the_results": {"notes": ["The plasma frequency is 4.11 eV along b, 2.83 at 11° from c and 2.11 at 11° from the normal to the bc plane, with a root mean square of 3.13. On their own k-mesh, these sums have 0.29 states per eV and atom at the Fermi level.", "The resistivity times λ is 18.0 × 10⁻¹⁶ Ω m² along b, 32.6 at 5° from c and 57.1 at 5° from the normal to the bc plane, with a harmonic mean of 28.9.", "The remaining notes are on the crystal's structure and ground state.", "The crystal lies 57 meV per atom above another structure of this formula, one built by analogy with a form of Ca₃Al₂Ge₂, in space group Immm."]}, "run_times": {"this_property": ["r²SCAN single point with band energies, 3 runs (7 atoms, 288 k-points): from 10 s (bands at 128 k-points) to 13 s (bands at 352 k-points) on 16 vCPUs, summing to 34 s.", "BoltzTraP2, band interpolation and Boltzmann transport, 2 runs (7 atoms, 4 bands): 3 s (128 irreducible k-points) and 3 s (352 irreducible k-points) on 4 vCPUs (Intel Xeon).", "Together these used 9.5 vCPU-minutes."]}}